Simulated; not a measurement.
{"series": "dissociative adsorption, as the top layers change (reaction: Ge₂H₆(g) → GeH₃* + GeH₃*; crystal: Ge; face: (001)-2×1; cover of the other sites: none; site: whichever two nearby dimer atoms give the lowest path)", "what_changes": "the top layers", "about": "These values are gathered from the members' own records, and the series may have further members that aren't given here. A pair of members is compared in the methods that have both. The methods disagree on it if two put it in opposite orders, each by more than any stated margin, and it's otherwise too close to tell if one is within that margin. Signs are counted likewise. A percentage is null where the mean size is within the margin. Agreement between methods doesn't show that they're right.", "quantities": [{"quantity": "the barrier from the lowest earlier minimum on the surface to the saddle, in eV", "methods_and_checks": ["Plane-wave PAW DFT on slabs in the DFT code, with no zero-point terms. A learned potential proposed the structures, r²SCAN+rVV10 converged them, and any other method is a single point on those. This sort of step missed our check against measurements. Against 3 measured activation energies of hydrides' and HCl's sticking on Si(001) and Ge(001), with zero-point terms added and the lowest of our mechanisms for each, r²SCAN+rVV10 was off by 0.33 eV on average (98% of their mean size), and too low in each. On the same structures the error was 0.26 eV (77%) in HSE06-D3(BJ), 0.21 eV (62%) in rev-vdW-DF2, 0.19 eV (57%) in RPBE. An apparent activation energy of sticking is only a rough measure of the saddle's energy from the gas. RPBE has no dispersion term, so can put a state that dispersion binds, as it does a large adsorbed molecule, far too high. The methods' agreement is therefore also counted without it."], "members": [{"member": "the crystal's own, at whichever two nearby dimer atoms give the lowest path (bare Ge and bare Ge)", "r²SCAN+rVV10": 0.57, "HSE06-D3(BJ)": 0.56, "rev-vdW-DF2": 0.6, "RPBE": 0.76}, {"member": "with its top layer of Si, at whichever two nearby dimer atoms give the lowest path (bare Si and bare Si)", "note": "Its own record lists a doubt.", "r²SCAN+rVV10": 0.58, "HSE06-D3(BJ)": 0.57, "rev-vdW-DF2": 0.56, "RPBE": 0.67}], "agreement": {"margin": 0.03, "all methods but RPBE": {"on_each_member's_sign": {"agree": 2, "disagree": 0}, "on_each_pair's_order": {"agree": 0, "disagree": 0, "too_close_to_tell": 1}}, "all methods": {"on_each_member's_sign": {"agree": 2, "disagree": 0}, "on_each_pair's_order": {"agree": 0, "disagree": 0, "too_close_to_tell": 1}}, "HSE06-D3(BJ) against r²SCAN+rVV10": {"on_each_member's_sign": {"agree": 2, "disagree": 0}, "on_each_pair's_order": {"agree": 0, "disagree": 0, "too_close_to_tell": 1}, "mean_difference": -0.01, "mean_absolute_difference_as_percent_of_the_mean_size": 1.7, "mean_absolute_difference_in_changes_between_members_as_percent_of_their_mean_size": null}, "rev-vdW-DF2 against r²SCAN+rVV10": {"on_each_member's_sign": {"agree": 2, "disagree": 0}, "on_each_pair's_order": {"agree": 0, "disagree": 0, "too_close_to_tell": 1}, "mean_difference": 0.005, "mean_absolute_difference_as_percent_of_the_mean_size": 4.3, "mean_absolute_difference_in_changes_between_members_as_percent_of_their_mean_size": null}, "RPBE against r²SCAN+rVV10": {"on_each_member's_sign": {"agree": 2, "disagree": 0}, "on_each_pair's_order": {"agree": 0, "disagree": 0, "too_close_to_tell": 1}, "mean_difference": 0.14, "mean_absolute_difference_as_percent_of_the_mean_size": 24.3, "mean_absolute_difference_in_changes_between_members_as_percent_of_their_mean_size": null}}}, {"quantity": "the largest rise on the whole way from the reactants to the products, any desorption included, in eV", "methods_and_checks": ["Plane-wave PAW DFT on slabs in the DFT code, with no zero-point terms. A learned potential proposed the structures, r²SCAN+rVV10 converged them, and any other method is a single point on those. This sort of step missed our check against measurements. Against 3 measured activation energies of hydrides' and HCl's sticking on Si(001) and Ge(001), with zero-point terms added and the lowest of our mechanisms for each, r²SCAN+rVV10 was off by 0.33 eV on average (98% of their mean size), and too low in each. On the same structures the error was 0.26 eV (77%) in HSE06-D3(BJ), 0.21 eV (62%) in rev-vdW-DF2, 0.19 eV (57%) in RPBE. An apparent activation energy of sticking is only a rough measure of the saddle's energy from the gas. RPBE has no dispersion term, so can put a state that dispersion binds, as it does a large adsorbed molecule, far too high. The methods' agreement is therefore also counted without it."], "members": [{"member": "the crystal's own, at whichever two nearby dimer atoms give the lowest path (bare Ge and bare Ge)", "r²SCAN+rVV10": 0.57, "HSE06-D3(BJ)": 0.56, "rev-vdW-DF2": 0.6, "RPBE": 0.97}, {"member": "with its top layer of Si, at whichever two nearby dimer atoms give the lowest path (bare Si and bare Si)", "note": "Its own record lists a doubt.", "r²SCAN+rVV10": 0.58, "HSE06-D3(BJ)": 0.57, "rev-vdW-DF2": 0.56, "RPBE": 0.79}], "agreement": {"margin": 0.03, "all methods but RPBE": {"on_each_member's_sign": {"agree": 2, "disagree": 0}, "on_each_pair's_order": {"agree": 0, "disagree": 0, "too_close_to_tell": 1}}, "all methods": {"on_each_member's_sign": {"agree": 2, "disagree": 0}, "on_each_pair's_order": {"agree": 0, "disagree": 0, "too_close_to_tell": 1}}, "HSE06-D3(BJ) against r²SCAN+rVV10": {"on_each_member's_sign": {"agree": 2, "disagree": 0}, "on_each_pair's_order": {"agree": 0, "disagree": 0, "too_close_to_tell": 1}, "mean_difference": -0.01, "mean_absolute_difference_as_percent_of_the_mean_size": 1.7, "mean_absolute_difference_in_changes_between_members_as_percent_of_their_mean_size": null}, "rev-vdW-DF2 against r²SCAN+rVV10": {"on_each_member's_sign": {"agree": 2, "disagree": 0}, "on_each_pair's_order": {"agree": 0, "disagree": 0, "too_close_to_tell": 1}, "mean_difference": 0.005, "mean_absolute_difference_as_percent_of_the_mean_size": 4.3, "mean_absolute_difference_in_changes_between_members_as_percent_of_their_mean_size": null}, "RPBE against r²SCAN+rVV10": {"on_each_member's_sign": {"agree": 2, "disagree": 0}, "on_each_pair's_order": {"agree": 0, "disagree": 0, "too_close_to_tell": 1}, "mean_difference": 0.305, "mean_absolute_difference_as_percent_of_the_mean_size": 53.0, "mean_absolute_difference_in_changes_between_members_as_percent_of_their_mean_size": null}}}, {"quantity": "the saddle's energy from the gas, in eV", "methods_and_checks": ["Plane-wave PAW DFT on slabs in the DFT code, with no zero-point terms. A learned potential proposed the structures, r²SCAN+rVV10 converged them, and any other method is a single point on those. This sort of step missed our check against measurements. Against 3 measured activation energies of hydrides' and HCl's sticking on Si(001) and Ge(001), with zero-point terms added and the lowest of our mechanisms for each, r²SCAN+rVV10 was off by 0.33 eV on average (98% of their mean size), and too low in each. On the same structures the error was 0.26 eV (77%) in HSE06-D3(BJ), 0.21 eV (62%) in rev-vdW-DF2, 0.19 eV (57%) in RPBE. An apparent activation energy of sticking is only a rough measure of the saddle's energy from the gas. RPBE has no dispersion term, so can put a state that dispersion binds, as it does a large adsorbed molecule, far too high. The methods' agreement is therefore also counted without it."], "members": [{"member": "the crystal's own, at whichever two nearby dimer atoms give the lowest path (bare Ge and bare Ge)", "r²SCAN+rVV10": -0.04, "HSE06-D3(BJ)": -0.23, "rev-vdW-DF2": 0.1, "RPBE": 0.97}, {"member": "with its top layer of Si, at whichever two nearby dimer atoms give the lowest path (bare Si and bare Si)", "note": "Its own record lists a doubt.", "r²SCAN+rVV10": -0.11, "HSE06-D3(BJ)": -0.31, "rev-vdW-DF2": -0.05, "RPBE": 0.79}], "agreement": {"margin": 0.03, "all methods but RPBE": {"on_each_member's_sign": {"agree": 1, "disagree": 1}, "on_each_pair's_order": {"agree": 1, "disagree": 0}}, "all methods": {"on_each_member's_sign": {"agree": 0, "disagree": 2}, "on_each_pair's_order": {"agree": 1, "disagree": 0}}, "HSE06-D3(BJ) against r²SCAN+rVV10": {"on_each_member's_sign": {"agree": 2, "disagree": 0}, "on_each_pair's_order": {"agree": 1, "disagree": 0}, "mean_difference": -0.195, "mean_absolute_difference_as_percent_of_the_mean_size": 260.0, "mean_absolute_difference_in_changes_between_members_as_percent_of_their_mean_size": 14.3}, "rev-vdW-DF2 against r²SCAN+rVV10": {"on_each_member's_sign": {"agree": 1, "disagree": 1}, "on_each_pair's_order": {"agree": 1, "disagree": 0}, "mean_difference": 0.1, "mean_absolute_difference_as_percent_of_the_mean_size": 133.3, "mean_absolute_difference_in_changes_between_members_as_percent_of_their_mean_size": 114.3}, "RPBE against r²SCAN+rVV10": {"on_each_member's_sign": {"agree": 0, "disagree": 2}, "on_each_pair's_order": {"agree": 1, "disagree": 0}, "mean_difference": 0.955, "mean_absolute_difference_as_percent_of_the_mean_size": 1273.3, "mean_absolute_difference_in_changes_between_members_as_percent_of_their_mean_size": 157.1}}}, {"quantity": "the adsorption energy, in eV", "methods_and_checks": ["Plane-wave PAW DFT on slabs in the DFT code, with no zero-point terms. A learned potential proposed the structures, r²SCAN+rVV10 converged them, and any other method is a single point on those. This sort of step missed our check against measurements. Against 3 measured activation energies of hydrides' and HCl's sticking on Si(001) and Ge(001), with zero-point terms added and the lowest of our mechanisms for each, r²SCAN+rVV10 was off by 0.33 eV on average (98% of their mean size), and too low in each. On the same structures the error was 0.26 eV (77%) in HSE06-D3(BJ), 0.21 eV (62%) in rev-vdW-DF2, 0.19 eV (57%) in RPBE. An apparent activation energy of sticking is only a rough measure of the saddle's energy from the gas. RPBE has no dispersion term, so can put a state that dispersion binds, as it does a large adsorbed molecule, far too high. The methods' agreement is therefore also counted without it."], "members": [{"member": "the crystal's own, at whichever two nearby dimer atoms give the lowest path (bare Ge and bare Ge)", "r²SCAN+rVV10": -0.61, "HSE06-D3(BJ)": -0.79, "rev-vdW-DF2": -0.5, "RPBE": 0.21}, {"member": "with its top layer of Si, at whichever two nearby dimer atoms give the lowest path (bare Si and bare Si)", "note": "Its own record lists a doubt.", "r²SCAN+rVV10": -0.69, "HSE06-D3(BJ)": -0.89, "rev-vdW-DF2": -0.61, "RPBE": 0.12}], "agreement": {"margin": 0.03, "all methods but RPBE": {"on_each_member's_sign": {"agree": 2, "disagree": 0}, "on_each_pair's_order": {"agree": 1, "disagree": 0}}, "all methods": {"on_each_member's_sign": {"agree": 0, "disagree": 2}, "on_each_pair's_order": {"agree": 1, "disagree": 0}}, "HSE06-D3(BJ) against r²SCAN+rVV10": {"on_each_member's_sign": {"agree": 2, "disagree": 0}, "on_each_pair's_order": {"agree": 1, "disagree": 0}, "mean_difference": -0.19, "mean_absolute_difference_as_percent_of_the_mean_size": 29.2, "mean_absolute_difference_in_changes_between_members_as_percent_of_their_mean_size": 25.0}, "rev-vdW-DF2 against r²SCAN+rVV10": {"on_each_member's_sign": {"agree": 2, "disagree": 0}, "on_each_pair's_order": {"agree": 1, "disagree": 0}, "mean_difference": 0.095, "mean_absolute_difference_as_percent_of_the_mean_size": 14.6, "mean_absolute_difference_in_changes_between_members_as_percent_of_their_mean_size": 37.5}, "RPBE against r²SCAN+rVV10": {"on_each_member's_sign": {"agree": 0, "disagree": 2}, "on_each_pair's_order": {"agree": 1, "disagree": 0}, "mean_difference": 0.815, "mean_absolute_difference_as_percent_of_the_mean_size": 125.4, "mean_absolute_difference_in_changes_between_members_as_percent_of_their_mean_size": 12.5}}}, {"quantity": "the reaction energy, in eV", "methods_and_checks": ["Plane-wave PAW DFT on slabs in the DFT code, with no zero-point terms. A learned potential proposed the structures, r²SCAN+rVV10 converged them, and any other method is a single point on those. This sort of step missed our check against measurements. Against 3 measured activation energies of hydrides' and HCl's sticking on Si(001) and Ge(001), with zero-point terms added and the lowest of our mechanisms for each, r²SCAN+rVV10 was off by 0.33 eV on average (98% of their mean size), and too low in each. On the same structures the error was 0.26 eV (77%) in HSE06-D3(BJ), 0.21 eV (62%) in rev-vdW-DF2, 0.19 eV (57%) in RPBE. An apparent activation energy of sticking is only a rough measure of the saddle's energy from the gas. RPBE has no dispersion term, so can put a state that dispersion binds, as it does a large adsorbed molecule, far too high. The methods' agreement is therefore also counted without it."], "members": [{"member": "the crystal's own, at whichever two nearby dimer atoms give the lowest path (bare Ge and bare Ge)", "r²SCAN+rVV10": -1.97, "HSE06-D3(BJ)": -2.14, "rev-vdW-DF2": -1.61, "RPBE": -1.05}, {"member": "with its top layer of Si, at whichever two nearby dimer atoms give the lowest path (bare Si and bare Si)", "note": "Its own record lists a doubt.", "r²SCAN+rVV10": -2.59, "HSE06-D3(BJ)": -2.74, "rev-vdW-DF2": -2.27, "RPBE": -1.72}], "agreement": {"margin": 0.03, "all methods but RPBE": {"on_each_member's_sign": {"agree": 2, "disagree": 0}, "on_each_pair's_order": {"agree": 1, "disagree": 0}}, "all methods": {"on_each_member's_sign": {"agree": 2, "disagree": 0}, "on_each_pair's_order": {"agree": 1, "disagree": 0}}, "HSE06-D3(BJ) against r²SCAN+rVV10": {"on_each_member's_sign": {"agree": 2, "disagree": 0}, "on_each_pair's_order": {"agree": 1, "disagree": 0}, "mean_difference": -0.16, "mean_absolute_difference_as_percent_of_the_mean_size": 7.0, "mean_absolute_difference_in_changes_between_members_as_percent_of_their_mean_size": 3.2}, "rev-vdW-DF2 against r²SCAN+rVV10": {"on_each_member's_sign": {"agree": 2, "disagree": 0}, "on_each_pair's_order": {"agree": 1, "disagree": 0}, "mean_difference": 0.34, "mean_absolute_difference_as_percent_of_the_mean_size": 14.9, "mean_absolute_difference_in_changes_between_members_as_percent_of_their_mean_size": 6.5}, "RPBE against r²SCAN+rVV10": {"on_each_member's_sign": {"agree": 2, "disagree": 0}, "on_each_pair's_order": {"agree": 1, "disagree": 0}, "mean_difference": 0.895, "mean_absolute_difference_as_percent_of_the_mean_size": 39.3, "mean_absolute_difference_in_changes_between_members_as_percent_of_their_mean_size": 8.1}}}]}